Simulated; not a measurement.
{"formula": "Ca3Au2Ga", "space_group": "P4/mmm", "property": "Bader charges", "method": {"name": "r²SCAN, with Bader's analysis of the density", "program": "our DFT code", "known_error": "In our tests on over 100 crystals, our DFT code's and VASP's mean charges of an element differed by 0.01 e in the median, and by about 0.3 e at most, in perchlorates, where our DFT code's match a calculation with all the electrons."}, "notes": ["A Bader charge is not an oxidation state: in a salt it's usually smaller, and in an alloy it also counts how the atoms share the space.", "Our own script averages the atoms' charges, and gives any maximum of the density on a bond between two like atoms of a non-metal or metalloid to those atoms.", "Electrons between the atoms, as in an electride, count as an atom's unless the density has a maximum there.", "The values leave out spin–orbit coupling."], "structure": {"cell": {"a": 3.567, "c": 11.219}, "sites": [["Ca", "1a", 0, 0, 0], ["Ca", "2g", 0, 0, 0.3277], ["Au", "2h", 0.5, 0.5, 0.1661], ["Ga", "1d", 0.5, 0.5, 0.5]], "relaxed_in": "r²SCAN", "starting_structure": "a calculated one from the Alexandria database"}, "values": {"mean_charges_e": {"Ca": 1.36, "Au": -1.4, "Ga": -1.28}, "mean_basin_volumes_Å3": {"Ca": 14.1, "Au": 33.4, "Ga": 33.6}}, "ground_state": {"method": "r²SCAN", "program": "our DFT code", "energy_above_hull_meV_per_atom": 51, "magnetic_order": "none"}, "run_times": {"this_property": ["Our DFT code, r²SCAN single point with Bader charges (6 atoms, 588 k-points): 18 s on 4 vCPUs (AMD EPYC)."]}}